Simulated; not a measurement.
{"formula": "Sr3Pt2Ga4", "space_group": "C2/m", "property": "relaxed structure and formation energy", "method": {"name": "r²SCAN", "program": "our DFT code", "known_error": "On alloys and other crystals with few anions or none in our tests, it missed measured formation enthalpies by 0.05 eV per atom and volumes by 1.5% on average. Its competing phases and elements may have used any of our builds. Put on one zero, their energies agreed within 0.13 meV per atom in nine of ten, but about one magnetic run in fifty ended in another state."}, "notes": ["A learned potential took the relaxation's first steps, and DFT finished it. No distortion of lower symmetry was looked for, except any that an order of spins or orbitals brings, so the crystal may be unstable against one.", "The values with spin–orbit coupling rest on a further run, with no atom moved. All the others leave it out. In our tests on six compounds, our DFT code and VASP differed by 0.01 eV per atom on average in the coupling's effect on the formation energy.", "The hull is built from a list of measured and predicted phases of these elements, in the same method. Most of those were relaxed by a learned potential and then loosely by DFT, which in a few left the potential's cell as it was.", "In our tests the cohesive energies of 22 transition metals missed by 0.4 eV per atom on average, and a compound carries its elements' errors in proportion.", "The states at the Fermi level are averaged over about 0.1 eV.", "A label such as Sr1 counts that element's sites, in the structure's order.", "The formation energy is relative to fcc Sr (ferromagnetic in r²SCAN, unlike the real metal; the moments lower that metal by about 8 meV per Sr atom), fcc Pt and α-Ga."], "values": {"formation_energy_eV_per_atom": -0.77, "energy_above_hull_meV_per_atom": 44, "cohesive_energy_eV_per_atom": 3.89, "band_gap_eV": 0.0, "states_at_fermi_level_per_eV_per_atom": 0.6, "unenhanced_sommerfeld_coefficient_mJ_per_K2_per_mol_of_atoms": 1.4, "density_g_per_cm3": 6.99, "volume_Å3_per_atom": 24.61, "magnetic_order": "none", "formation_energy_with_spin_orbit_eV_per_atom": -0.754, "band_gap_with_spin_orbit_eV": 0.0, "states_at_fermi_level_with_spin_orbit_per_eV_per_atom": 0.6, "dimensions_of_bonding": 3, "is_polar": false, "nearest_neighbours_Å": {"Pt–Ga": 2.49, "Sr–Ga": 3.3, "Sr–Pt": 3.32}, "neighbours": {"Sr1": "8 Ga (2 at 3.30, 4 at 3.39 and 2 at 3.40 Å) and 4 Pt at 3.35 Å", "Sr2": "4 Pt (2 at 3.32, 1 at 3.34 and 1 at 3.50 Å) and 8 Ga at 3.34 to 3.47 Å", "Pt": "3 Ga (2 at 2.49 and 1 at 2.51 Å) and 6 Sr at 3.32 to 3.50 Å", "Ga1": "2 Pt at 2.49 Å, 1 Ga at 2.64 Å and 6 Sr at 3.30 to 3.39 Å", "Ga2": "1 Pt at 2.51 Å, 2 Ga at 2.52 Å and 6 Sr at 3.34 to 3.47 Å"}, "lowest_mixture_of_other_formulas": [{"formula": "SrPtGa", "space_group": "P2_13", "share_of_atoms": 0.667, "formation_energy_eV_per_atom": -0.92, "structure_is_from": "Alexandria"}, {"formula": "SrGa2", "space_group": "P6/mmm", "share_of_atoms": 0.333, "formation_energy_eV_per_atom": -0.602, "structure_is_from": "the Materials Project"}], "energy_above_that_mixture_meV_per_atom": 44}, "structure": {"cell": {"a": 11.84, "b": 4.309, "c": 8.829, "beta": 100.39}, "sites": [["Sr", "2a", 0, 0, 0], ["Sr", "4i", 0.3293, 0, 0.3391], ["Pt", "4i", 0.3872, 0, 0.7235], ["Ga", "4i", 0.0529, 0, 0.3804], ["Ga", "4i", 0.2755, 0, 0.9397]], "relaxed_in": "r²SCAN", "before_relaxation": {"source": "a calculated one from the Alexandria database", "space_group": "C2/m", "cell": {"a": 11.798, "b": 4.374, "c": 8.92, "beta": 102.54}, "sites": [["Sr", "2a", 0, 0, 0], ["Sr", "4i", 0.3293, 0, 0.3402], ["Pt", "4i", 0.388, 0, 0.7238], ["Ga", "4i", 0.052, 0, 0.3785], ["Ga", "4i", 0.2759, 0, 0.9378]]}}, "notes_on_the_results": {"notes": ["Another structure of this formula, one from Alexandria in space group C2/m too but with its atoms arranged differently, lies 6 meV per atom below the crystal. That structure has a formation energy of −0.776 eV per atom and 24.1 Å³ per atom, and is listed with 9 atoms in its primitive cell. On its own mesh of k-points, that structure's gap is zero in r²SCAN.", "No moments survive from a start with parallel spins."]}, "run_times": {"relaxation_and_ground_state": ["The learned potential PET-MAD, first guess at the structure, which DFT may not use (9 atoms): 9 s on 4 vCPUs (AMD EPYC).", "Our DFT code, r²SCAN single point, 2 runs (9 atoms): 15 s (162 k-points, light settings) and 17 s (48 k-points, spin-polarised) on 4 vCPUs (Intel Xeon).", "Our DFT code, r²SCAN single point, 2 runs (9 atoms): 7 s (162 k-points, spin-polarised, light settings) and 14 s (450 k-points) on 16 vCPUs (Intel Xeon).", "Our DFT code, r²SCAN relaxation (9 atoms, 200 k-points, 6 steps): 12 s on 16 vCPUs (AMD EPYC).", "Our DFT code, r²SCAN single point with band energies (9 atoms, 200 k-points, bands at 264 k-points): 19 s on 16 vCPUs (AMD EPYC).", "Our DFT code, r²SCAN single point with density of states (9 atoms, 108 k-points, 864-point k-mesh for the density of states): 12 s on 16 vCPUs (AMD EPYC).", "Our DFT code, r²SCAN+SOC single point with density of states (9 atoms, 108 k-points, 864-point k-mesh for the density of states): 86 s on 16 vCPUs (Intel Xeon).", "Together these used 43 vCPU-minutes."]}}